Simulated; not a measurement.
{"formula": "CoMnO4", "space_group": "C2/c", "property": "refractive index and optical absorption", "method": {"name": "r²SCAN+U by independent particles, moved to HSE06's gap, without excitons, local fields, phonons or spin–orbit coupling", "program": "dft", "known_error": "We have no test on magnets, and in our tests on 54 other crystals with direct gaps over 1.2 eV, it missed the refractive index measured below the gap by 3% on average."}, "notes": ["In a magnet one shift for all transitions is crude, and those within an ion's own shell, which colour many such crystals, are missing.", "The onsets share the error of HSE06's gap. In our tests on 44 magnetic insulators of 3d metals, HSE06 missed the measured gap, mostly an edge of absorption, by 0.7 eV on average, and was usually too wide.", "The remaining notes are on the crystal's structure and ground state.", "In our tests on oxides, the gap in r²SCAN with a U missed measured ones by 0.5 eV on average, and was about as often too wide as too narrow.", "r²SCAN+U can choose the wrong magnetic order, or give one to a crystal that really has none.", "With a U, an order of the d orbitals can distort a crystal far more than it really does."], "structure": {"cell": {"a": 7.929, "b": 7.902, "c": 5.622, "beta": 133.99}, "sites": [["Co", "4a", 0, 0, 0], ["Mn", "4c", 0.25, 0.25, 0], ["O", "8f", 0.0044, 0.2358, 0.5301], ["O", "8f", 0.2183, 0.0111, 0.9699]], "relaxed_in": "r²SCAN+U (U = 2.3 eV on Co and 1.7 eV on Mn)", "starting_structure": "a calculated one from the Materials Project"}, "values": {"refractive_index_at_long_wavelengths": 2.64, "electronic_permittivity": 6.97, "refractive_index_at_589_nm": 2.9, "refractive_index_at_589_nm_by_polarisation": {"at 65° from c": 2.82, "along b": 2.91, "at 21° from a": 2.96}, "birefringence_at_long_wavelengths": 0.104, "birefringence_at_589_nm": 0.145, "abbe_number": null, "onset_of_direct_absorption_at_1_per_μm_eV": 2.69, "onset_above_band_gap_eV": 0.15, "onset_of_direct_absorption_at_10_per_μm_eV": 3.11, "direct_absorption_at_589_nm_per_μm": 0, "efficiency_of_an_ideal_solar_cell_0.5_μm_thick_by_direct_absorption_percent": 8.3}, "ground_state": {"method": "r²SCAN+U", "program": "dft", "energy_above_hull_meV_per_atom": 152, "magnetic_order": "antiferromagnetic"}, "notes_on_the_results": {"notes": ["Every transition is moved up by 0.93 eV, which makes the least direct gap 2.61 eV, as in HSE06. The band gap in HSE06 is 2.54 eV, and without phonons nothing is absorbed between the two.", "The transition across r²SCAN+U's least direct gap is weak: its Kane energy 2|p|²/m is 0.04 eV, as a mean over polarisations. The first transition at that point whose mean Kane energy is 1 eV or more lies 1.56 eV higher.", "Some polarisation reaches 1 per μm at 2.65 eV, and at 2.75 eV all of them do, a spread of 0.10 eV. The first polarisation lies at 9° from a and the last at 24° from c, 79° apart.", "Up to 10 eV, the mean ε₂, smoothed by 0.1 eV, has a peak of 11 at 4.4 eV.", "The mean index rises by 0.2747 from 656 to 486 nm, for an Abbe number of 6.9, which doesn't count, since the crystal absorbs at or near those wavelengths.", "Sunlight (AM1.5G) offers 5.7 mA/cm² above the band gap of 2.54 eV, of which a film 500 nm thick on a mirror, with no reflection at its front, absorbs 4.1 by direct transitions. With only the radiative loss of a perfect absorber with that gap, a film's efficiency would be 8.3%.", "The remaining notes are on the crystal's structure and ground state.", "The crystal's relaxation began in space group Imma with 12 atoms in the primitive cell, and didn't keep that symmetry.", "Another structure of this formula, one from the Materials Project in space group Cmmm, lies 48 meV per atom below the crystal."]}, "run_times": {"this_property": ["HSE06 single point with band energies (24 atoms, 30 k-points, bands at 6 k-points, spin-polarised): 98 s on 16 vCPUs (AMD EPYC).", "r²SCAN+U single point with independent-particle optics (24 atoms, 150 k-points, 75-point k-mesh for the optics, 213 bands, k·p interpolation between the k-points, spin-polarised): 2.1 min on 16 vCPUs (AMD EPYC).", "r²SCAN+U single point with independent-particle optics (24 atoms, 150 k-points, 1 k-point for the optics, 72 empty bands, spin-polarised): 3.5 min on 16 vCPUs (AMD EPYC).", "Together these used 1.9 vCPU-hours."]}}